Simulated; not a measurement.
{"formula": "CaSi2B2O8", "space_group": "P-1", "property": "infrared spectrum", "method": {"name": "r²SCAN, from the harmonic vibrations at Γ and the Born charges", "program": "dft", "known_error": "In our tests of r²SCAN on 200 measured infrared and Raman lines of 41 crystals, half of the frequencies were within 1.6% and nine in ten within 7%, soft ones worst, but no intensity was compared with a measurement."}, "notes": ["By symmetry, the optical modes are 39Ag, seen in Raman spectra alone; and 36Au, seen in infrared spectra alone.", "Only a few kinds of bond are examined in naming a mode's motion, so it may also stretch others.", "The lines are at their harmonic, transverse frequencies. Stability away from Γ wasn't calculated. Intensities are areas, averaged over directions and for a mole of the formula as it's written. A relative one has the largest as 100, and is null where symmetry forbids the line. Only the main shares of the kinetic energy are given.", "The remaining notes are on the crystal's structure and ground state.", "The gap in r²SCAN is typically 20 to 30% too narrow, by our tests."], "caution": "Some of these results are doubtful; see the notes after them.", "values": {"infrared_active_lines": 36, "strongest_line_cm-1": 1030, "its_intensity_km_per_mol": 1008, "total_intensity_km_per_mol": 12783, "highest_polar_longitudinal_frequency_cm-1": 1268, "lines": [{"frequency_cm-1": 96, "symmetry": "Au", "relative_intensity": 24, "raman_active": false, "kinetic_energy": "Ca 81%"}, {"frequency_cm-1": 119, "symmetry": "Ag", "relative_intensity": null, "raman_active": true, "kinetic_energy": "Ca 96%"}, {"frequency_cm-1": 166, "symmetry": "Ag", "relative_intensity": null, "raman_active": true, "kinetic_energy": "Ca 84%"}, {"frequency_cm-1": 190, "symmetry": "Ag", "relative_intensity": null, "raman_active": true, "kinetic_energy": "Ca 67%, Si 16%"}, {"frequency_cm-1": 203, "symmetry": "Au", "relative_intensity": 23, "raman_active": false, "kinetic_energy": "Ca 80%"}, {"frequency_cm-1": 218, "symmetry": "Au", "relative_intensity": 21, "raman_active": false, "kinetic_energy": "Ca 70%, O 19%"}, {"frequency_cm-1": 222, "symmetry": "Ag", "relative_intensity": null, "raman_active": true, "kinetic_energy": "Si 39%, O 29%, Ca 19%"}, {"frequency_cm-1": 249, "symmetry": "Au", "relative_intensity": 68, "raman_active": false, "kinetic_energy": "O 46%, Si 34%, B 18%", "motion": "stretches Si–O"}, {"frequency_cm-1": 267, "symmetry": "Ag", "relative_intensity": null, "raman_active": true, "kinetic_energy": "O 65%"}, {"frequency_cm-1": 285, "symmetry": "Au", "relative_intensity": 55, "raman_active": false, "kinetic_energy": "O 54%, Si 36%"}, {"frequency_cm-1": 294, "symmetry": "Ag", "relative_intensity": null, "raman_active": true, "kinetic_energy": "O 67%, Si 18%"}, {"frequency_cm-1": 298, "symmetry": "Ag", "relative_intensity": null, "raman_active": true, "kinetic_energy": "O 79%"}, {"frequency_cm-1": 323, "symmetry": "Au", "relative_intensity": 11, "raman_active": false, "kinetic_energy": "O 83%"}, {"frequency_cm-1": 327, "symmetry": "Ag", "relative_intensity": null, "raman_active": true, "kinetic_energy": "O 57%, Si 28%"}, {"frequency_cm-1": 328, "symmetry": "Au", "relative_intensity": 44, "raman_active": false, "kinetic_energy": "O 72%, Si 18%"}, {"frequency_cm-1": 337, "symmetry": "Ag", "relative_intensity": null, "raman_active": true, "kinetic_energy": "O 54%, Si 35%"}, {"frequency_cm-1": 353, "symmetry": "Ag", "relative_intensity": null, "raman_active": true, "kinetic_energy": "Si 49%, O 49%"}, {"frequency_cm-1": 358, "symmetry": "Au", "relative_intensity": 3, "raman_active": false, "kinetic_energy": "O 86%"}, {"frequency_cm-1": 368, "symmetry": "Au", "relative_intensity": 15, "raman_active": false, "kinetic_energy": "O 55%, Si 45%"}, {"frequency_cm-1": 376, "symmetry": "Ag", "relative_intensity": null, "raman_active": true, "kinetic_energy": "O 70%, Si 23%"}, {"frequency_cm-1": 395, "symmetry": "Au", "relative_intensity": 14, "raman_active": false, "kinetic_energy": "O 83%", "motion": "turns B₂O₇ groups"}, {"frequency_cm-1": 404, "symmetry": "Ag", "relative_intensity": null, "raman_active": true, "kinetic_energy": "O 75%, B 16%"}, {"frequency_cm-1": 408, "symmetry": "Au", "relative_intensity": 12, "raman_active": false, "kinetic_energy": "O 83%"}, {"frequency_cm-1": 413, "symmetry": "Ag", "relative_intensity": null, "raman_active": true, "kinetic_energy": "O 80%, Si 18%", "motion": "bends B₂O₇ groups"}, {"frequency_cm-1": 428, "symmetry": "Au", "relative_intensity": 19, "raman_active": false, "kinetic_energy": "O 85%", "motion": "bends B₂O₇ groups"}, {"frequency_cm-1": 436, "symmetry": "Ag", "relative_intensity": null, "raman_active": true, "kinetic_energy": "O 77%, Si 18%", "motion": "bends B₂O₇ groups"}, {"frequency_cm-1": 439, "symmetry": "Au", "relative_intensity": 46, "raman_active": false, "kinetic_energy": "O 62%, Si 28%"}, {"frequency_cm-1": 459, "symmetry": "Ag", "relative_intensity": null, "raman_active": true, "kinetic_energy": "O 68%, Si 20%"}, {"frequency_cm-1": 475, "symmetry": "Ag", "relative_intensity": null, "raman_active": true, "kinetic_energy": "O 61%, Si 26%"}, {"frequency_cm-1": 479, "symmetry": "Au", "relative_intensity": 18, "raman_active": false, "kinetic_energy": "O 76%, Si 18%", "motion": "bends B₂O₇ groups"}, {"frequency_cm-1": 501, "symmetry": "Ag", "relative_intensity": null, "raman_active": true, "kinetic_energy": "O 86%", "motion": "bends B₂O₇ groups"}, {"frequency_cm-1": 506, "symmetry": "Au", "relative_intensity": 18, "raman_active": false, "kinetic_energy": "O 89%", "motion": "bends B₂O₇ groups"}, {"frequency_cm-1": 514, "symmetry": "Ag", "relative_intensity": null, "raman_active": true, "kinetic_energy": "O 74%, Si 23%", "motion": "bends B₂O₇ groups"}, {"frequency_cm-1": 529, "symmetry": "Au", "relative_intensity": 1, "raman_active": false, "kinetic_energy": "O 77%, Si 19%"}, {"frequency_cm-1": 539, "symmetry": "Ag", "relative_intensity": null, "raman_active": true, "kinetic_energy": "O 80%", "motion": "bends B₂O₇ groups"}, {"frequency_cm-1": 553, "symmetry": "Ag", "relative_intensity": null, "raman_active": true, "kinetic_energy": "O 82%", "motion": "bends B₂O₇ groups"}, {"frequency_cm-1": 556, "symmetry": "Au", "relative_intensity": 18, "raman_active": false, "kinetic_energy": "O 61%, B 23%, Si 16%", "motion": "bends B₂O₇ groups"}, {"frequency_cm-1": 559, "symmetry": "Ag", "relative_intensity": null, "raman_active": true, "kinetic_energy": "O 88%", "motion": "bends B₂O₇ groups"}, {"frequency_cm-1": 562, "symmetry": "Au", "relative_intensity": 40, "raman_active": false, "kinetic_energy": "O 67%, Si 27%"}, {"frequency_cm-1": 580, "symmetry": "Ag", "relative_intensity": null, "raman_active": true, "kinetic_energy": "O 77%, Si 19%"}, {"frequency_cm-1": 597, "symmetry": "Au", "relative_intensity": 23, "raman_active": false, "kinetic_energy": "O 83%", "motion": "bends B₂O₇ groups"}, {"frequency_cm-1": 613, "symmetry": "Au", "relative_intensity": 70, "raman_active": false, "kinetic_energy": "O 77%, Si 21%", "motion": "stretches Si–O"}, {"frequency_cm-1": 633, "symmetry": "Au", "relative_intensity": 38, "raman_active": false, "kinetic_energy": "O 68%, Si 24%"}, {"frequency_cm-1": 635, "symmetry": "Ag", "relative_intensity": null, "raman_active": true, "kinetic_energy": "O 87%", "motion": "bends B₂O₇ groups"}, {"frequency_cm-1": 643, "symmetry": "Au", "relative_intensity": 53, "raman_active": false, "kinetic_energy": "O 78%, Si 15%", "motion": "bends B₂O₇ groups"}, {"frequency_cm-1": 644, "symmetry": "Ag", "relative_intensity": null, "raman_active": true, "kinetic_energy": "O 81%", "motion": "stretches Si–O"}, {"frequency_cm-1": 663, "symmetry": "Au", "relative_intensity": 48, "raman_active": false, "kinetic_energy": "O 75%", "motion": "bends B₂O₇ groups"}, {"frequency_cm-1": 680, "symmetry": "Ag", "relative_intensity": null, "raman_active": true, "kinetic_energy": "O 62%, Si 20%, B 18%"}, {"frequency_cm-1": 685, "symmetry": "Au", "relative_intensity": 92, "raman_active": false, "kinetic_energy": "O 78%", "motion": "stretches Si–O"}, {"frequency_cm-1": 692, "symmetry": "Ag", "relative_intensity": null, "raman_active": true, "kinetic_energy": "O 85%", "motion": "stretches Si–O"}, {"frequency_cm-1": 723, "symmetry": "Ag", "relative_intensity": null, "raman_active": true, "kinetic_energy": "O 78%, B 16%", "motion": "bends B₂O₇ groups"}, {"frequency_cm-1": 742, "symmetry": "Au", "relative_intensity": 5, "raman_active": false, "kinetic_energy": "O 74%, B 20%", "motion": "stretches Si–O"}, {"frequency_cm-1": 757, "symmetry": "Au", "relative_intensity": 25, "raman_active": false, "kinetic_energy": "O 89%", "motion": "bends B₂O₇ groups"}, {"frequency_cm-1": 761, "symmetry": "Ag", "relative_intensity": null, "raman_active": true, "kinetic_energy": "O 68%, Si 27%", "motion": "stretches Si–O"}, {"frequency_cm-1": 780, "symmetry": "Ag", "relative_intensity": null, "raman_active": true, "kinetic_energy": "O 88%"}, {"frequency_cm-1": 795, "symmetry": "Au", "relative_intensity": 6, "raman_active": false, "kinetic_energy": "O 67%, Si 17%, B 16%", "motion": "stretches Si–O"}, {"frequency_cm-1": 804, "symmetry": "Ag", "relative_intensity": null, "raman_active": true, "kinetic_energy": "O 89%", "motion": "stretches Si–O"}, {"frequency_cm-1": 828, "symmetry": "Ag", "relative_intensity": null, "raman_active": true, "kinetic_energy": "O 86%", "motion": "stretches Si–O"}, {"frequency_cm-1": 829, "symmetry": "Au", "relative_intensity": 34, "raman_active": false, "kinetic_energy": "O 78%", "motion": "stretches Si–O"}, {"frequency_cm-1": 845, "symmetry": "Au", "relative_intensity": 38, "raman_active": false, "kinetic_energy": "O 59%, B 22%, Si 19%", "motion": "stretches Si–O"}, {"frequency_cm-1": 858, "symmetry": "Ag", "relative_intensity": null, "raman_active": true, "kinetic_energy": "O 54%, Si 29%, B 17%", "motion": "stretches Si–O"}, {"frequency_cm-1": 870, "symmetry": "Au", "relative_intensity": 63, "raman_active": false, "kinetic_energy": "B 51%, O 42%", "motion": "stretches B–O"}, {"frequency_cm-1": 878, "symmetry": "Ag", "relative_intensity": null, "raman_active": true, "kinetic_energy": "B 57%, O 29%", "motion": "stretches B–O antisymmetrically"}, {"frequency_cm-1": 915, "symmetry": "Ag", "relative_intensity": null, "raman_active": true, "kinetic_energy": "B 49%, O 34%, Si 17%", "motion": "stretches B–O antisymmetrically"}, {"frequency_cm-1": 917, "symmetry": "Au", "relative_intensity": 40, "raman_active": false, "kinetic_energy": "B 53%, O 27%, Si 20%"}, {"frequency_cm-1": 954, "symmetry": "Au", "relative_intensity": 21, "raman_active": false, "kinetic_energy": "O 46%, B 41%", "motion": "stretches B–O antisymmetrically"}, {"frequency_cm-1": 971, "symmetry": "Ag", "relative_intensity": null, "raman_active": true, "kinetic_energy": "O 63%, B 25%", "motion": "stretches B–O"}, {"frequency_cm-1": 997, "symmetry": "Au", "relative_intensity": 50, "raman_active": false, "kinetic_energy": "O 52%, B 43%", "motion": "stretches B–O antisymmetrically"}, {"frequency_cm-1": 1002, "symmetry": "Ag", "relative_intensity": null, "raman_active": true, "kinetic_energy": "O 45%, B 44%", "motion": "stretches B–O antisymmetrically"}, {"frequency_cm-1": 1030, "symmetry": "Au", "relative_intensity": 100, "raman_active": false, "kinetic_energy": "O 45%, B 44%", "motion": "stretches B–O antisymmetrically"}, {"frequency_cm-1": 1036, "symmetry": "Ag", "relative_intensity": null, "raman_active": true, "kinetic_energy": "B 60%, O 36%", "motion": "stretches B–O"}, {"frequency_cm-1": 1049, "symmetry": "Ag", "relative_intensity": null, "raman_active": true, "kinetic_energy": "B 57%, O 41%", "motion": "stretches B–O antisymmetrically"}, {"frequency_cm-1": 1099, "symmetry": "Au", "relative_intensity": 57, "raman_active": false, "kinetic_energy": "B 61%, O 38%", "motion": "stretches B–O"}, {"frequency_cm-1": 1160, "symmetry": "Au", "relative_intensity": 58, "raman_active": false, "kinetic_energy": "B 55%, O 44%", "motion": "stretches B–O"}, {"frequency_cm-1": 1220, "symmetry": "Ag", "relative_intensity": null, "raman_active": true, "kinetic_energy": "B 61%, O 38%", "motion": "stretches B–O"}]}, "structure": {"cell": {"a": 5.65, "b": 5.676, "c": 7.011, "alpha": 104.13, "beta": 90.91, "gamma": 95.82}, "sites": [["Ca", "2i", 0.0822, 0.3171, 0.2211], ["Si", "2i", 0.3152, 0.8254, 0.5109], ["Si", "2i", 0.4344, 0.9054, 0.1564], ["B", "2i", 0.0576, 0.2036, 0.7691], ["B", "2i", 0.3829, 0.5268, 0.7759], ["O", "2i", 0.0406, 0.7621, 0.4113], ["O", "2i", 0.1295, 0.8798, 0.109], ["O", "2i", 0.1906, 0.4353, 0.8792], ["O", "2i", 0.2422, 0.0202, 0.7376], ["O", "2i", 0.3014, 0.5797, 0.6021], ["O", "2i", 0.3873, 0.074, 0.3947], ["O", "2i", 0.4276, 0.6434, 0.2571], ["O", "2i", 0.4897, 0.2103, 0.0829]], "relaxed_in": "r²SCAN", "starting_structure": "a calculated one from the Materials Cloud three-dimensional crystals database, as copied in the data set Massive Atomic Diversity"}, "ground_state": {"method": "r²SCAN", "program": "dft", "energy_above_hull_meV_per_atom": 159, "magnetic_order": "none"}, "notes_on_the_results": {"notes": ["The second strongest line, at 685 cm⁻¹, is 92% as strong as the strongest, so a small error could make them change places.", "The Born charges, as means over directions and each element's atoms, are 2.59 for Ca, 3.75 for Si, 2.58 for B and −1.91 for O. A line's dipole needn't follow from the mean Born charges, since their principal values run from −2.73 to −1.36 for O.", "The remaining notes are on the crystal's structure and ground state.", "The crystal lies 159 meV per atom above another structure of this formula, a measured one (COD 9011472) in space group Pnma."]}, "run_times": {"this_property": ["r²SCAN DFPT Γ-point phonons, permittivity and Born charges with their ground state (26 atoms, 48 k-points, further k-points of its own for the field's response): 60 s on 16 vCPUs (AMD EPYC)."]}}